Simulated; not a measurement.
{"formula": "Cs2OsO3", "space_group": "P6_3/mmc", "property": "relaxed structure and formation energy", "method": {"name": "r²SCAN+rVV10", "program": "dft"}, "notes": ["A learned potential took the relaxation's first steps, and DFT finished it. No distortion of lower symmetry was looked for, except any that an order of spins or orbitals brings, so the crystal may be unstable against one.", "The values with spin–orbit coupling rest on a further run, with no atom moved and the spins started along c. All the others leave it out.", "The hull is built from a list of measured and predicted phases of these elements, in the same method. Most of those were relaxed by a learned potential and then loosely by DFT, which in a few left the potential's cell as it was.", "In our tests the cohesive energies of 22 transition metals missed by 0.4 eV per atom on average, and a compound carries its elements' errors in proportion.", "A label such as Cs1 counts that element's sites, in the structure's order.", "The formation energy is relative to bcc Cs, hcp Os and O₂ molecules.", "Our list of phases has no other structure of this formula, so none was compared.", "Without a U, the gap in r²SCAN+rVV10 of a compound with moments on an open d shell can be several times too narrow.", "With spin–orbit coupling a gap in r²SCAN+rVV10 is usually too narrow, so it needn't be nearer the real one than the gap without.", "The magnetic orders were compared without spin–orbit coupling, which is strong on Os, and can change which is lowest.", "r²SCAN+rVV10 can choose the wrong magnetic order, or give one to a crystal that really has none."], "structure": {"cell": {"a": 6.766, "c": 8.226}, "sites": [["Cs", "2a", 0, 0, 0], ["Cs", "2c", "1/3", "2/3", 0.25], ["Os", "2d", "1/3", "2/3", 0.75], ["O", "6h", 0.8183, 0.6366, 0.25]], "relaxed_in": "r²SCAN+rVV10", "before_relaxation": {"source": "a calculated one from the Alexandria database", "space_group": "P6_3/mmc", "cell": {"a": 6.956, "c": 8.366}, "sites": [["Cs", "2a", 0, 0, 0], ["Cs", "2c", "1/3", "2/3", 0.25], ["Os", "2d", "1/3", "2/3", 0.75], ["O", "6h", 0.8161, 0.6322, 0.25]]}}, "values": {"formation_energy_eV_per_atom": -1.441, "energy_above_hull_meV_per_atom": 67, "cohesive_energy_eV_per_atom": 4.56, "band_gap_eV": 1.89, "gap_is_direct": true, "least_direct_gap_eV": 1.89, "density_g_per_cm3": 5.13, "volume_Å3_per_atom": 27.18, "magnetic_order": "antiferromagnetic", "kind_of_order_is_decided_in_this_method": true, "net_moment_μB_per_formula_unit": 0.0, "formation_energy_with_spin_orbit_eV_per_atom": -1.433, "band_gap_with_spin_orbit_eV": 1.59, "dimensions_of_bonding": 3, "is_polar": false, "nearest_neighbours_Å": {"Os–O": 1.78, "Cs–O": 2.96}, "neighbours": {"Cs1": "6 O at 2.96 Å [CsO₆ octahedron, angles 77 to 103°]", "Cs2": "6 O at 3.39 Å", "Os": "3 O at 1.78 Å [OsO₃ trigonal plane]", "O": "1 Os at 1.78 Å and 4 Cs (2 at 2.96 and 2 at 3.39 Å)"}, "shortest_distances_of_other_pairs_Å": {"Cs–Os": 3.91}, "lowest_mixture_of_other_formulas": [{"formula": "Cs3OsO5", "space_group": "Cmcm", "share_of_atoms": 0.5, "formation_energy_eV_per_atom": -1.639, "structure_is_by_analogy": true}, {"formula": "Cs3OsO4", "space_group": "I4/mmm", "share_of_atoms": 0.444, "formation_energy_eV_per_atom": -1.55, "structure_is_from": "Alexandria"}, {"formula": "Os", "share_of_atoms": 0.056}], "energy_above_that_mixture_meV_per_atom": 67}, "notes_on_the_results": {"notes": ["The relaxed crystal is itself among the listed phases, one from Alexandria.", "The band gap is direct, at H. The valence bands are as high at K, to within 0.01 eV."], "on_the_method": {"known_error": "On compounds with a large volume per atom in our tests, it missed measured formation enthalpies by 0.06 eV per atom and volumes by 1.7% on average. Its competing phases and elements may have used any of our builds. Put on one zero, their energies agreed within 0.13 meV per atom in nine of ten, but about one magnetic run in fifty ended in another state."}}, "run_times": {"relaxation_and_ground_state": ["The learned potential PET-MAD, first guess at the structure, which DFT may not use (12 atoms): 16 s on 4 vCPUs (AMD EPYC).", "r²SCAN+rVV10 single point, 8 runs: from 11 s (12 atoms, 3×3×3 k-mesh, light settings) to 26 s (24 atoms, 18 k-points, spin-polarised, light settings) on 4 vCPUs (Intel Xeon), summing to 2.0 min.", "r²SCAN+rVV10 single point, 5 runs (spin-polarised): from 7 s (24 atoms, 32 k-points, light settings) to 21 s (24 atoms, 24 k-points, light settings) on 16 vCPUs, summing to 77 s.", "r²SCAN+rVV10 relaxation (12 atoms, 48 k-points, spin-polarised, 6 steps): 10 s on 16 vCPUs (AMD EPYC).", "r²SCAN+rVV10 single point with band energies, 2 runs (12 atoms, 180 k-points, spin-polarised): 26 s (bands at 13 k-points) and 31 s (bands at 35 k-points) on 16 vCPUs (Intel Xeon).", "r²SCAN+rVV10 single point with band energies (12 atoms, 3×3×3 k-mesh, bands at 10 k-points, spin-polarised): 29 s on 4 vCPUs (Intel Xeon).", "r²SCAN+rVV10+SOC single point with band energies, 2 runs (12 atoms, 3×3×3 k-mesh): 18 s (bands at 10 k-points) and 18 s (with a search for the band edges over many further k-points) on 16 vCPUs (Intel Xeon).", "Together these used 59 vCPU-minutes."]}}